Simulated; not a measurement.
{"formula": "TlTmTe2", "space_group": "R-3m", "property": "refractive index and optical absorption", "method": {"name": "r²SCAN+rVV10 by independent particles, moved to HSE06's gap, without excitons, local fields, phonons or spin–orbit coupling", "program": "our DFT code"}, "notes": ["If p, d or f levels of Tl and Te form a band edge, spin–orbit coupling mixes them, which can brighten a weak or forbidden transition, though not one that parity forbids. The 4f electrons of Tm are held in the core, so every transition from or to them is missing, and the real crystal can absorb light below these onsets.", "The onsets share the error of HSE06's gap. In our tests on six semiconductors with 4f electrons in the core, HSE06's gap was narrower than the measured one, mostly an edge of absorption, by 0.35 eV on average and by up to 0.6.", "Coordinates of k are in the reciprocal axes of the conventional cell.", "The remaining notes are on the crystal's structure and ground state.", "Tm is calculated as trivalent, with its 4f electrons held in the core, so their moment and levels are left out. Its PAW file is pslibrary's, regenerated with an added f projector that was set by agreement with VASP.", "Tm's empty 4f level may really lie below the conduction band, and narrow the gap.", "Without spin–orbit coupling, a narrow gap in r²SCAN+rVV10 of a compound of Sb, Te, Hg or Tl can be too wide as well as too narrow.", "With spin–orbit coupling a gap in r²SCAN+rVV10 is usually too narrow, so it needn't be nearer the real one than the gap without.", "The ground state's values with spin–orbit coupling are our DFT code's without it, plus the changes that VASP finds in r²SCAN, since our DFT code can't add it with our PAW files that hold 4f electrons in the core."], "caution": "Some of these results are doubtful; see the notes after them.", "values": {"refractive_index_at_long_wavelengths": 2.97, "electronic_permittivity": 8.8, "refractive_index_at_589_nm": 3.37, "refractive_index_at_589_nm_by_polarisation": {"across c": 3.33, "along c": 3.44}, "birefringence_at_long_wavelengths": 0.096, "birefringence_at_589_nm": 0.103, "abbe_number": null, "onset_of_direct_absorption_at_1_per_μm_eV": 2.59, "onset_above_band_gap_eV": 1.62, "onset_of_direct_absorption_at_10_per_μm_eV": 3.08, "direct_absorption_at_589_nm_per_μm": 0, "efficiency_of_an_ideal_solar_cell_0.5_μm_thick_by_direct_absorption_percent": 3.3}, "structure": {"cell": {"a": 4.355, "c": 24.28}, "sites": [["Tl", "3a", 0, 0, 0], ["Tm", "3b", 0, 0, 0.5], ["Te", "6c", 0, 0, 0.2373]], "relaxed_in": "r²SCAN+rVV10", "starting_structure": "a calculated one from the Materials Project"}, "ground_state": {"method": "r²SCAN+rVV10", "program": "our DFT code", "energy_above_hull_meV_per_atom": 0, "magnetic_order_without_4f_moments": "none"}, "notes_on_the_results": {"notes": ["Every transition is moved up by 0.33 eV, which makes the least direct gap 2.06 eV, as in HSE06. The band gap in HSE06 is 0.96 eV, and without phonons nothing is absorbed between the two.", "The transition across r²SCAN+rVV10's least direct gap, at the zone-boundary point k = (0, 0, 1.5), is forbidden or nearly so: its Kane energy 2|p|²/m is under 0.01 eV. The first transition at that point whose mean Kane energy is 1 eV or more lies 1.03 eV higher.", "Direct absorption that is under 1 per μm, but can still matter in a thick piece, begins at the least direct gap of 2.06 eV.", "The polarisations' onsets lie close together: their spread, from where one reaches 1 per μm to where all do, is 0.03 eV.", "Up to 9 eV, the mean ε₂, smoothed, has peaks of 16 at 3.4 eV, 21 at 4.3 eV and 3.5 at 7.7 eV.", "The mean index rises by 0.4704 from 656 to 486 nm, for an Abbe number of 5.0, which doesn't count, since the crystal absorbs at or near those wavelengths.", "Sunlight (AM1.5G) offers 50.2 mA/cm² above the band gap of 0.96 eV, of which a film 500 nm thick on a mirror, with no reflection at its front, absorbs 5.9 by direct transitions. With only the radiative loss of a perfect absorber with that gap, a film's efficiency would be 3.3%. With so indirect a gap a real film also absorbs with a phonon's help, as silicon does, and could be far more efficient.", "Spin–orbit coupling, which is left out, narrows the least direct gap by an estimated 0.23 eV, and may move the onsets by as much.", "The remaining notes are on the crystal's structure and ground state.", "The ground state's band edges weren't searched for again with spin–orbit coupling, so its gap with that may be too wide."], "on_the_method": {"known_error": "We have no test with 4f electrons held in the core, and in our tests on 54 other crystals with direct gaps over 1.2 eV, it missed the refractive index measured below the gap by 3% on average."}}, "run_times": {"this_property": ["Our DFT code, HSE06 single point with band energies (4 atoms, 108 k-points, bands at 4 k-points): 43 s on 16 vCPUs (AMD EPYC).", "Our DFT code, r²SCAN+rVV10 single point with independent-particle optics, 2 runs (4 atoms, 256 k-points): 17 s (1 k-point for the optics, 14 empty bands) and 3.2 min (29 empty bands) on 4 vCPUs (AMD EPYC).", "Together these used 26 vCPU-minutes."]}}